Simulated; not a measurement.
{"title": "A matched pair for the selective deposition of HfO₂: Hf(NMe₂)₄, with SiMe₂(NMe₂)₂ as the inhibitor, on W(110) and on AlN", "precursor": "Hf(NMe₂)₄ [tetrakis(dimethylamido)hafnium]", "inhibitor": "SiMe₂(NMe₂)₂ [bis(dimethylamino)dimethylsilane]", "co-reactant": "H₂O [water]", "series": ["Selective deposition: Hf(NMe₂)₄ [tetrakis(dimethylamido)hafnium], after each inhibitor, on two surfaces. The first is bare W(110), and the second is AlN(0001), with NH₂ on three in four of the top Al atoms and NH₃ on the rest", "Selective deposition: Hf(NMe₂)₄ [tetrakis(dimethylamido)hafnium], after SiMe₂(NMe₂)₂ [bis(dimethylamino)dimethylsilane], on two surfaces. The first is bare W(110), and the second is each member in turn"], "method": "Plane-wave PAW DFT, on periodic slabs. Learned potentials quenched any glass and proposed the poses and paths, and r²SCAN+rVV10 refined the lowest, so it gives the structures, bond lengths and charges. The other functionals' energies are single points on those structures, with hybrids only where the slab has a gap. A lower pose or path may exist, and only a few sorts of first reaction were searched. On a layer those were up to three sorts at what is left of the surface, and one attack on the inhibitor.", "known_errors": "Such calculations failed our test of whether they predict a measured selectivity. A kinetic rule, which we fixed beforehand, turned their energies into a call of growth on one surface, on the other, or with no selectivity. It was right for 22 of 50 published cases (44%), where always saying “no selectivity” is right for 25. Of the 25 selective cases it got 6 and had 3 backwards, and it called 9 of the other 25 selective. Where all the functionals agreed it was right for 19 of 38. On 24 further cases it got 11, as does that same guess. This tests the slabs, the energies and that rule together, and says nothing of any one energy's accuracy. The simpler comparisons of rates that are given here weren't tested themselves, and neither they nor the methods' agreement should be read as a forecast of whether or where a film grows. Each surface is one small, ideal patch, which is taken to stay as it is. A rate is that of the most reactive site that was found, however scarce, so a face with few such sites can seem as reactive as one with many. Steps, grain boundaries, dirt, later reactions, the precursor's decomposition in the gas and the growth of nuclei are left out, so a ratio of first steps' rates isn't a film's selectivity. This method's transition states missed our check against measurements: r²SCAN+rVV10 put 18 of 19, mostly of small molecules on silicon and metals, lower against the gas than experiments do, and was off by 0.38 eV on average (76% of their mean size, or 3.7 decades in a rate at 250 °C), and rev-vdW-DF2 by 0.30 eV (59%). A second check judged r²SCAN+rVV10's mean errors by pass marks that we fixed beforehand. Its measurements are mostly of small molecules, and its desorptions mostly of weakly bound ones, near 200 K. The 55 free-energy barriers to desorption from metals were 22% off, mostly too high, which passes, but is no better than guessing one value for all (rev-vdW-DF2 was 30% off, mostly too low, and misses). Without Au and Ag r²SCAN+rVV10's error is 32%, which would miss. The 31 on bare oxides and graphite were 18% off, which passes (rev-vdW-DF2 was 29% off, and misses). The 20 prefactors of desorption were 1.5 decades off, mostly too high, which only just passes, but is no better than guessing one value for all. The 16 free-energy barriers to a first reaction on metals were 26% off, mostly too low, which misses (rev-vdW-DF2 was 26% off, mostly too low, and misses). The 14 free-energy barriers to a layer's decomposition on metals were 51% off, mostly too high, which misses, and is no better than guessing one value for all (rev-vdW-DF2 was 50% off, and misses). The worst was four times too high, in a perfect layer that left its fragments no free site, and 3 more layers gave no value. The 10 chances that a precursor reacts at a collision were 4.2 decades off, too high in 8, which misses, and is no better than guessing one value for all (rev-vdW-DF2 was 4.0 decades off, too high in 8, and misses). About half of those references are our estimates from the dose that saturates a face, whereas the calculation is for its best site. The 12 chances that H₂ or CH₄ reacts at a collision with a metal were 1.6 decades off, too high in 12, which passes (rev-vdW-DF2 was 1.0 decades off, too high in 10, and passes). The 43 full layers' densities were 27% off, which misses. On metals the outcome was right for 42 of 43 molecules that react on heating, and 18 of 27 that leave whole, which misses. Another 5 of its slowest cases hadn't ended. No rate was checked for a precursor of Mo, Ru or Hf, on a native oxide, or for any precursor on a layer.", "definitions": "Energies are electronic ones, in eV, with no zero-point term. A binding energy, a top and a reaction energy count from the surface and the molecule apart, and are negative where they lie lower. A reaction's top is its highest saddle, or what stands in for one, and its products may lie higher still. Its barrier is that top above the whole molecule's bound state, as it's given. No barrier was searched between that state and the gas or a path's start, so the desorption barrier is taken as the binding's size. A reaction's values are those of the site where its path was followed, and its product may lie lower at another. A table of the fastest reaction's rates takes each method's own fastest at each temperature. But on a layer each reaction's way in from the gas was followed too, and gives the top where it's the harder step. A layer's loss counts from the intact layer, with any co-reactant apart. It's that of one of the better-held molecules, so a weaker one may go sooner, and the last ones later. A method that has no value for it is given r²SCAN+rVV10's in the fates. Those and the uptakes are a freshly dosed layer's, before any co-reactant. A star marks what is bound to the surface, and ·H a molecule or ligand that has taken up a hydrogen.", "rates": {"about": "Rates are by transition-state theory, from each named method's energies on r²SCAN+rVV10's structures, with a value for each temperature. The spread is the range of the methods' logarithms. rev-vdW-DF2 and optB88-vdW are close kin, so their agreement shows little. Gases are ideal, with their translation, rigid rotation, symmetry number and spin. Calculated vibrations are r²SCAN+rVV10's harmonic ones, of the whole molecule and of the surface's light atoms that it engages. A small imaginary one counts as real, and any under 50 cm⁻¹ is raised to that. Estimated vibrations come from a rule of ours, which turns a gas's rigid motions into soft vibrations and is fitted to calculated ones, so their prefactors are only typical ones. On 919 calculated states, most of them outside that fit, it misses the free energy's thermal part by 12% on average (about 13-fold in a rate at 280 °C), and by far more with bulky ligands, so it's shifted to match a like calculated state where there is one. For a bulky precursor that is bonded or reacting on an insulator's layer, that shift instead comes from fits of ours to how tightly its structure is held, made on about 4,000 calculated states. With each face left out in turn, they miss those states' thermal part by 5% on average (about threefold in a rate at 250 °C). They're less sure in the most crowded states, and at a top that is no saddle. On a conductor's layer the same fits are used, and are less sure, since they were made on insulators. They're corrected there by half of their mean miss on the clean face, for that precursor or else for others. Every site is taken to cover 0.2 nm², to match the calculated one, to ignore its neighbours and to trap each molecule that strikes it while it's empty. Desorption follows from that by detailed balance. “At once” marks a constant over kT/h, about 10¹³ s⁻¹, where this theory fails and no spread is given. A reaction's rate is how fast an unreacted site is converted for good, if that were its only reaction. A product can fall back until its by-product leaves, or until a further step uses it up, which is assumed to take a second. Only the time that a site spends unreacted is counted, so a rate can exceed that step's. A layer's group that leaves as a molecule counts as lost only once it's in the gas. An H atom that splits off an arriving molecule on a metal is assumed not to return. The rate includes the wait for a molecule, so it can't exceed the collisions, and methods that all reach that limit may still differ on the barrier. Tunnelling, other conformers and a weakly bound molecule's free gliding are left out, so the spread isn't the whole error. These are single steps on an ideal face, and not rates of growth.", "celsius": [150, 250, 350], "pressures_Pa": {"precursor": 10, "inhibitor": 100, "co-reactant": 100}}, "surfaces": {"W(110)": {"is": "bare W(110)", "work_function_eV": {"r²SCAN+rVV10": 4.99}}, "AlN": {"is": "AlN(0001), with NH₂ on three in four of the top Al atoms and NH₃ on the rest", "note": "The slab is undoped, so the field of the crystal's spontaneous polarisation isn't screened by carriers. Its lowest empty level lies at its back, which narrows its gap and can take an adsorbate's electron.", "slab's_band_edges_from_the_vacuum_eV": {"r²SCAN+rVV10": {"highest_filled": -5.23, "lowest_empty": -2.34}, "HSE06-D3(BJ)": {"highest_filled": -5.87, "lowest_empty": -2.4}}}}, "precursor_on_the_clean_surfaces": {"W(110)": {"cell": "1.13 nm², 64 atoms before the gas, 3×3 k-points and 510 eV", "whole_molecule": {"held_by": "3 bonds between its Hf and the face's W and 3 bonds between its N and the face's W", "shortest_distances_Å": {"its Hf to the face's W": 2.97, "its N to the face's W": 2.3}, "its_most_stretched_bond": "Hf–N, by 7%", "bader_charge_of_the_bound_molecule_e": -0.37, "binding_energy_eV": {"r²SCAN+rVV10": -4.02, "rev-vdW-DF2": -3.41, "optB88-vdW": -3.36, "spread": "0.66 eV (16%)"}, "vibrations": "calculated", "desorption": {"log10_prefactor_per_second_at_250_C": 23.8, "log10_rate_constant_per_second": {"r²SCAN+rVV10": [-23.7, -14.6, -8.5], "rev-vdW-DF2": [-16.6, -8.8, -3.6], "optB88-vdW": [-15.9, -8.3, -3.2], "spread": [7.8, 6.3, 5.3]}}}, "fastest_reaction_by_r²SCAN+rVV10_at_250_C": {"equation": "Hf(NMe₂)₄ → C₈H₂₃HfN₄* + H*, by C–H scission", "sort": "scission of one of its C–H bonds", "lengths_at_its_top_Å": {"C–H, parting": 1.48}, "bader_charge_of_the_gas's_atoms_at_its_end_e": -1.24, "barrier_eV": {"r²SCAN+rVV10": 0.4, "rev-vdW-DF2": 0.37, "optB88-vdW": 0.44, "spread": "0.07 eV (18%)"}, "top_eV": {"r²SCAN+rVV10": -3.62, "rev-vdW-DF2": -3.04, "optB88-vdW": -2.92, "spread": "0.70 eV (19%)"}, "reaction_energy_eV": {"r²SCAN+rVV10": -4.89, "rev-vdW-DF2": -4.13, "optB88-vdW": -3.96, "spread": "0.93 eV (19%)"}, "vibrations": "calculated", "log10_prefactor_per_second_at_250_C": 13.2}, "log10_rate_of_the_fastest_reaction_per_site_per_second": {"r²SCAN+rVV10": [4.1, 4.1, 4.0], "rev-vdW-DF2": [4.1, 4.1, 4.0], "optB88-vdW": [4.1, 4.1, 4.0], "spread": [0.0, 0.0, 0.0]}, "other_reactions": [{"equation": "Hf(NMe₂)₄ → Hf(NMe₂)₃* + NMe₂*", "doubts": ["Some of these results are doubtful; see the notes after them."], "r²SCAN+rVV10": {"top_eV": -3.58, "reaction_energy_eV": -4.24}, "notes_on_the_results": {"doubts": ["At 250 °C its product mostly falls back.", "One of its bonds parts where no saddle was located, so its saddle is that of another stage."]}}]}, "AlN": {"cell": "1.00 nm², 144 atoms before the gas, 1×1 k-points and 510 eV", "whole_molecule": {"held_by": "no bond or hydrogen bond, going by distances", "shortest_distances_Å": {"its H to the face's H": 2.07}, "bader_charge_of_the_bound_molecule_e": 0.0, "binding_energy_eV": {"r²SCAN+rVV10": -0.78, "rev-vdW-DF2": -0.64, "optB88-vdW": -0.98, "HSE06-D3(BJ)": -0.8, "ωB97M-V": -0.89, "spread": "0.34 eV (44%)"}, "vibrations": "calculated", "desorption": {"log10_rate_constant_per_second": {"r²SCAN+rVV10": [11.8, "at once", "at once"], "rev-vdW-DF2": ["at once", "at once", "at once"], "optB88-vdW": [9.5, 11.5, 12.8], "HSE06-D3(BJ)": [11.6, "at once", "at once"], "ωB97M-V": [10.6, 12.4, "at once"]}}}, "fastest_reaction_by_r²SCAN+rVV10_at_250_C": {"equation": "N–H* + Hf(NMe₂)₄ → N–Hf(NMe₂)₃* + HNMe₂", "doubts": ["Some of these results are doubtful; see the notes after them."], "sort": "exchange of its NMe₂ with the face's N–H", "lengths_at_its_top_Å": {"N–H, parting": 1.39, "H–N, forming": 1.22, "Hf–N, forming": 2.54}, "barrier_eV": {"r²SCAN+rVV10": 0.66, "rev-vdW-DF2": 0.78, "optB88-vdW": 0.77, "HSE06-D3(BJ)": 0.74, "ωB97M-V": 0.71, "spread": "0.12 eV (18%)"}, "top_eV": {"r²SCAN+rVV10": -0.13, "rev-vdW-DF2": 0.14, "optB88-vdW": -0.21, "HSE06-D3(BJ)": -0.06, "ωB97M-V": -0.19, "spread": "0.35 eV (269%)"}, "reaction_energy_with_the_by_product_in_the_gas_eV": {"r²SCAN+rVV10": -1.3, "rev-vdW-DF2": -0.94, "optB88-vdW": -1.22, "HSE06-D3(BJ)": -1.4, "ωB97M-V": -1.63, "spread": "0.69 eV (53%)"}, "desorption_barrier_of_the_by_product_eV": "The products lie under 0.1 eV higher apart than where the path ended, which may be a strained state.", "vibrations": "calculated", "log10_prefactor_per_second_at_250_C": 11.1, "notes_on_the_results": {"doubts": ["A neighbouring proton served, and at the path's end its group hasn't got the reacting group's own in return.", "On its path the molecule comes near its periodic image, so the values include that contact."]}}, "log10_rate_of_the_fastest_reaction_per_site_per_second": {"r²SCAN+rVV10": [-4.1, -4.2, -4.2], "rev-vdW-DF2": [-7.3, -6.7, -6.3], "optB88-vdW": [-2.9, -3.2, -3.4], "HSE06-D3(BJ)": [-4.7, -4.6, -4.6], "ωB97M-V": [-2.8, -3.2, -3.5], "spread": [4.5, 3.5, 2.9]}}}, "inhibitor_on_the_clean_surfaces": {"W(110)": {"cell": "1.13 nm², 64 atoms before the gas, 3×3 k-points and 510 eV", "whole_molecule": {"held_by": "2 bonds between its N and the face's W", "shortest_distances_Å": {"its N to the face's W": 2.38}, "its_most_stretched_bond": "Si–N, by 5%", "bader_charge_of_the_bound_molecule_e": -0.11, "binding_energy_eV": {"r²SCAN+rVV10": -1.95, "rev-vdW-DF2": -1.6, "optB88-vdW": -1.61, "spread": "0.35 eV (18%)"}, "vibrations": "calculated", "desorption": {"log10_prefactor_per_second_at_250_C": 20.9, "log10_rate_constant_per_second": {"r²SCAN+rVV10": [-1.4, 2.9, 5.7], "rev-vdW-DF2": [2.7, 6.2, 8.5], "optB88-vdW": [2.5, 6.1, 8.4], "spread": [4.1, 3.3, 2.8]}}}, "fastest_reaction_by_r²SCAN+rVV10_at_250_C": {"equation": "SiMe₂(NMe₂)₂ → C₆H₁₇N₂Si* + H*, by C–H scission", "sort": "scission of one of its C–H bonds", "lengths_at_its_top_Å": {"C–H, parting": 1.41}, "bader_charge_of_the_gas's_atoms_at_its_end_e": -0.96, "barrier_eV": {"r²SCAN+rVV10": 0.21, "rev-vdW-DF2": 0.23, "optB88-vdW": 0.34, "spread": "0.13 eV (62%)"}, "top_eV": {"r²SCAN+rVV10": -1.74, "rev-vdW-DF2": -1.37, "optB88-vdW": -1.27, "spread": "0.47 eV (27%)"}, "vibrations": "calculated and estimated", "log10_prefactor_per_second_at_250_C": 12.4}, "log10_rate_of_the_fastest_reaction_per_site_per_second": {"r²SCAN+rVV10": [5.3, 5.3, 5.2], "rev-vdW-DF2": [5.3, 5.3, 5.2], "optB88-vdW": [5.3, 5.3, 5.2], "spread": [0.0, 0.0, 0.0]}, "other_reactions": [{"equation": "SiMe₂(NMe₂)₂ → SiMe₂(NMe₂)* + NMe₂*", "doubts": ["Some of these results are doubtful; see the notes after them."], "r²SCAN+rVV10": {"top_eV": -1.76}, "notes_on_the_results": {"doubts": ["On its path the molecule comes near its periodic image, so the values include that contact.", "Its reaction energy is that of a lower form of the product, to which no way was calculated."]}}]}, "AlN": {"cell": "1.00 nm², 144 atoms before the gas, 1×1 k-points and 510 eV", "whole_molecule": {"held_by": "no bond or hydrogen bond, going by distances", "shortest_distances_Å": {"its H to the face's H": 2.11}, "bader_charge_of_the_bound_molecule_e": 0.0, "binding_energy_eV": {"r²SCAN+rVV10": -0.61, "rev-vdW-DF2": -0.52, "optB88-vdW": -0.76, "HSE06-D3(BJ)": -0.6, "ωB97M-V": -0.68, "spread": "0.24 eV (39%)"}, "vibrations": "calculated", "desorption": {"log10_prefactor_per_second_at_250_C": 17.7, "log10_rate_constant_per_second": {"r²SCAN+rVV10": [11.7, 12.9, "at once"], "rev-vdW-DF2": [12.8, "at once", "at once"], "optB88-vdW": [9.9, 11.4, 12.4], "HSE06-D3(BJ)": [11.8, 13.0, "at once"], "ωB97M-V": [10.9, 12.2, 13.1], "spread": [2.9, null, null]}}}, "fastest_reaction_by_r²SCAN+rVV10_at_250_C": {"equation": "N–H* + SiMe₂(NMe₂)₂ → N–SiMe₂(NMe₂)* + HNMe₂", "sort": "exchange of its NMe₂ with the face's N–H", "lengths_at_its_top_Å": {"N–H, parting": 1.69, "H–N, forming": 1.07, "Si–N, forming": 2.26}, "barrier_eV": {"r²SCAN+rVV10": 2.49, "rev-vdW-DF2": 2.46, "optB88-vdW": 2.49, "HSE06-D3(BJ)": 2.58, "ωB97M-V": 2.54, "spread": "0.12 eV (5%)"}, "top_eV": {"r²SCAN+rVV10": 1.88, "rev-vdW-DF2": 1.95, "optB88-vdW": 1.73, "HSE06-D3(BJ)": 1.98, "ωB97M-V": 1.86, "spread": "0.25 eV (13%)"}, "reaction_energy_with_the_by_product_in_the_gas_eV": {"r²SCAN+rVV10": 0.1, "rev-vdW-DF2": 0.2, "optB88-vdW": 0.06, "HSE06-D3(BJ)": 0.03, "ωB97M-V": 0.02, "spread": "0.18 eV (180%)"}, "desorption_barrier_of_the_by_product_eV": {"r²SCAN+rVV10": 0.4, "rev-vdW-DF2": 0.35, "optB88-vdW": 0.5, "HSE06-D3(BJ)": 0.37, "ωB97M-V": 0.42, "spread": "0.15 eV (38%)"}, "vibrations": "calculated", "log10_prefactor_per_second_at_250_C": 8.9}, "log10_rate_of_the_fastest_reaction_per_site_per_second": {"r²SCAN+rVV10": [-27.5, -23.0, -19.9], "rev-vdW-DF2": [-28.3, -23.6, -20.4], "optB88-vdW": [-25.7, -21.5, -18.7], "HSE06-D3(BJ)": [-28.7, -24.0, -20.7], "ωB97M-V": [-27.2, -22.7, -19.7], "spread": [3.0, 2.5, 2.0]}}}, "inhibitor_layers": {"W(110)": {"form": "a layer of SiC₄H₁₂N and C₂H₆N from SiMe₂(NMe₂)₂, held by Si–W and N–W bonds (SiMe₂(NMe₂)₂ → SiC₄H₁₂N* + C₂H₆N*)", "molecules_in_the_cell": 2, "molecules_per_nm2": 1.3, "height_Å": 4.6, "bonds_to_the_face_of_its_largest_fragment": {"Si–W": {"for_each_molecule": 2.0, "mean_Å": 2.73}, "N–W": {"for_each_molecule": 1.0, "mean_Å": 2.28}}, "share_of_the_face_hidden_from_above": 0.83, "widest_opening_from_above_Å": 2.0, "widest_opening_with_one_missing_Å": 6.2, "energy_of_adding_the_first_eV": {"r²SCAN+rVV10": -3.34, "rev-vdW-DF2": -3.0, "optB88-vdW": -2.93, "spread": "0.41 eV (12%)"}, "loss_by_heat": {"equation": "C₄H₁₂NSi* → CH₃* + C₃H₉NSi*", "doubts": ["Only the scission of one of each molecule's Si–C bonds was searched. Its other bonds may part far sooner.", "Some of these results are doubtful; see the notes after them."], "top_eV": {"r²SCAN+rVV10": 0.74, "rev-vdW-DF2": 0.73, "optB88-vdW": 0.76, "spread": "0.03 eV (4%)"}, "reaction_energy_eV": {"r²SCAN+rVV10": 0.48, "rev-vdW-DF2": 0.46, "optB88-vdW": 0.49, "spread": "0.03 eV (6%)"}, "vibrations": "calculated and estimated", "log10_rate_of_crossing_its_top_per_molecule_per_second": {"r²SCAN+rVV10": [4.2, 5.9, 7.0], "rev-vdW-DF2": [4.4, 6.0, 7.1], "optB88-vdW": [4.0, 5.7, 6.9], "spread": [0.4, 0.3, 0.2]}, "notes_on_the_results": {"doubts": ["By r²SCAN+rVV10 at 250 °C its product mostly falls back, so its rate of crossing is an upper limit on its decomposing by this path.", "In C₄H₁₂NSi* → CH₃* + C₃H₉NSi* nothing was followed to the gas. Its products lie where the path ended, which may be far above their lowest places. So the molecule may decompose nearly as fast as it crosses that top."]}}, "loss_by_H₂O": {"equation": "C₄H₁₂NSi* + H₂O → C₄H₁₃NOSi + H*", "doubts": ["Some of these results are doubtful; see the notes after them."], "top_eV": {"r²SCAN+rVV10": -0.08, "rev-vdW-DF2": 0.04, "optB88-vdW": 0.07, "spread": "0.15 eV"}, "reaction_energy_with_the_by_product_in_the_gas_eV": {"r²SCAN+rVV10": 0.48, "rev-vdW-DF2": 0.45, "optB88-vdW": 0.45, "spread": "0.03 eV (6%)"}, "vibrations": "calculated", "log10_rate_per_molecule_per_second": {"r²SCAN+rVV10": [-5.7, -0.9, 2.3], "rev-vdW-DF2": [-2.1, 1.9, 2.4], "optB88-vdW": [-2.4, 1.7, 2.1], "spread": [3.6, 2.8, 0.3]}, "notes_on_the_results": {"doubts": ["Its path passes through a minimum at -1.71 eV in r²SCAN+rVV10, and its rate includes the wait there, with another state's vibrations standing in for that minimum's.", "The layer is crowded, in that its weakest molecule gains 0.4 eV less than a lone one in r²SCAN+rVV10. Any one molecule's loss can relieve that, so a fast loss may only thin the layer."]}}}, "AlN": {"no_layer": "No layer was built, since by r²SCAN+rVV10 the whole molecule leaves within a second even at 100 °C, and no reaction that was found would leave a lasting product within an hour at 1 kPa and up to 400 °C."}}, "precursor_on_a_full_layer": {"W(110)": {"note": "These take the layer as given, though r²SCAN+rVV10 doesn't show it to stay at 150 or 250 or 350 °C.", "cell": "1.48 nm², with 138 atoms in the slab and its layer, 2×2 k-points and a cutoff of 510 eV", "whole_molecule": {"held_by": "no bond or hydrogen bond, going by distances", "shortest_distances_Å": {"its C to an inhibitor's H": 2.64}, "height_of_its_Hf_above_the_undisturbed_layer's_highest_heavy_atom_Å": 3.3, "bader_charge_of_the_bound_molecule_e": 0.0, "binding_energy_eV": {"r²SCAN+rVV10": -0.78, "rev-vdW-DF2": -0.64, "optB88-vdW": -0.93, "spread": "0.29 eV (37%)"}, "vibrations": "estimated", "desorption": {"log10_prefactor_per_second_at_250_C": 19.1, "log10_rate_constant_per_second": {"r²SCAN+rVV10": [11.2, 12.7, "at once"], "rev-vdW-DF2": [12.8, "at once", "at once"], "optB88-vdW": [9.4, 11.3, 12.5], "spread": [3.4, null, null]}}}, "fastest_reaction_by_r²SCAN+rVV10_at_250_C": {"equation": "Hf(NMe₂)₄ → C₈H₂₃HfN₄* + H*, by C–H scission", "doubts": ["Some of these results are doubtful; see the notes after them."], "sort": "scission of one of its C–H bonds", "lengths_at_its_top_Å": {"C–H, parting": 1.58}, "barrier_eV": {"r²SCAN+rVV10": 1.56, "rev-vdW-DF2": 1.67, "optB88-vdW": 1.76, "spread": "0.20 eV (13%)"}, "top_eV": {"r²SCAN+rVV10": 0.78, "rev-vdW-DF2": 1.03, "optB88-vdW": 0.84, "spread": "0.25 eV (32%)"}, "reaction_energy_eV": {"r²SCAN+rVV10": 0.21, "rev-vdW-DF2": 0.55, "optB88-vdW": 0.35, "spread": "0.34 eV (162%)"}, "vibrations": "estimated", "log10_prefactor_per_second_at_250_C": 10.9, "notes_on_the_results": {"doubts": ["By r²SCAN+rVV10 at 250 °C its H could return within a second, so its rate holds only if that H is carried off.", "Its saddle wasn't followed down to the reactants and the products.", "The search moved inhibitors by up to 2.2 Å across the face, and the energies include that. No barrier to those moves was calculated, so the layer may block more than this shows."]}}, "log10_rate_of_the_fastest_reaction_per_site_per_second": {"r²SCAN+rVV10": [-12.4, -10.9, -9.8], "rev-vdW-DF2": [-15.4, -13.3, -11.9], "optB88-vdW": [-13.1, -11.4, -10.3], "spread": [3.0, 2.4, 2.1]}, "other_reactions": [{"equation": "Hf(NMe₂)₄ → Hf(NMe₂)₃* + NMe₂*", "doubts": ["Some of these results are doubtful; see the notes after them."], "r²SCAN+rVV10": {"top_eV": 1.39, "reaction_energy_eV": 0.93}, "notes_on_the_results": {"doubts": ["At 250 °C its product mostly falls back.", "Its saddle wasn't followed down to the reactants and the products.", "The search moved inhibitors by up to 2.6 Å across the face, and the energies include that. No barrier to those moves was calculated, so the layer may block more than this shows."]}}]}}, "precursor_on_a_layer_with_one_molecule_missing": {"W(110)": {"note": "These take the layer as given, though r²SCAN+rVV10 doesn't show it to stay at 150 or 250 or 350 °C.", "cell": "1.48 nm², with 111 atoms in the slab and its layer, 2×2 k-points and a cutoff of 510 eV", "not_searched": ["No further reaction was searched, since in the learned potential the precursor reacts freely with the face itself."], "whole_molecule": {"held_by": "bonding of its N to the face's W and bonding of its Hf to the face's W", "shortest_distances_Å": {"its Hf to the face's W": 3.2, "its N to the face's W": 2.24}, "height_of_its_Hf_above_the_undisturbed_layer's_highest_heavy_atom_Å": -0.7, "bader_charge_of_the_bound_molecule_e": -0.26, "binding_energy_eV": {"rev-vdW-DF2": -1.96, "optB88-vdW": -2.12}, "vibrations": "estimated", "desorption": {"log10_prefactor_per_second_at_250_C": 24.5, "log10_rate_constant_per_second": {"r²SCAN+rVV10": [-4.1, 1.4, 5.1], "rev-vdW-DF2": [1.6, 6.0, 9.0], "optB88-vdW": [-0.3, 4.5, 7.7], "spread": [5.7, 4.6, 3.9]}}}, "fastest_reaction_by_r²SCAN+rVV10_at_250_C": {"equation": "Hf(NMe₂)₄ → C₈H₂₃HfN₄* + H*, by C–H scission", "sort": "scission of one of its C–H bonds", "lengths_at_its_top_Å": {"C–H, parting": 1.48}, "barrier_eV": {"r²SCAN+rVV10": 0.38, "rev-vdW-DF2": 0.35, "optB88-vdW": 0.44, "spread": "0.09 eV (24%)"}, "top_eV": {"r²SCAN+rVV10": -2.05, "rev-vdW-DF2": -1.61, "optB88-vdW": -1.68, "spread": "0.44 eV (21%)"}, "reaction_energy_eV": {"r²SCAN+rVV10": -2.94, "rev-vdW-DF2": -2.41, "optB88-vdW": -2.52, "spread": "0.53 eV (18%)"}, "vibrations": "estimated", "log10_prefactor_per_second_at_250_C": 13.1}, "log10_rate_of_the_fastest_reaction_per_site_per_second": {"r²SCAN+rVV10": [4.1, 4.1, 4.0], "rev-vdW-DF2": [4.1, 4.1, 4.0], "optB88-vdW": [4.1, 4.1, 4.0], "spread": [0.0, 0.0, 0.0]}}}, "comparison": {"about": "These are calculated steps on ideal slabs, and no forecast of whether or where a film grows, even where the methods agree. A rule that we built on such steps called 22 of 50 published cases of selective deposition rightly (44%), where always saying “no selectivity” gets 25. What follows comes from the same states as the rates above. The precursor's uptake is how often an empty site gains it for at least a second. Where the bound molecule stays that long, every collision is assumed to count, less any that a calculated saddle before that state turns back. Otherwise it's the collisions times the chance of its likeliest reaction that leaves its central atom there. It has a range where a product can fall back or carry that atom off, or where the whole molecule, if it ignored its neighbours, would fill most sites but leaves within a second, as the further step that uses that state up takes a second or no time. Where r²SCAN+rVV10 has a by-product leave within that second, its calculated exit is the further step, and gives no range. By our own criterion the inhibitor stays where a lone molecule takes the layer's form within 100 s at 100 Pa, and then can't return to the gas within a second. A form that loses an H to a metal, or an acidic one to a bare metallic nitride's N or a metal's adsorbed O (whose hop to the metal is assumed), stays instead unless it's over 0.2 eV uphill in free energy, with that H adsorbed or gone as H₂ at 0.1 Pa, and always where we lack the H's energy. The layer is then taken to be complete, unless heat removes one of its molecules, or takes one over the top of a scission on a metal (other than a β hydrogen's), within a second, which may only thin it, and the precursor then has no rate. Nor has it where a form that wouldn't last crosses such a top, or loses one of two fragments other than H, sooner than it returns to the gas. Otherwise, where no form stays the surface is taken to be clean, though a few molecules may still break there, and where only another form does, whose layer wasn't calculated, the precursor has no rate. A layer is full by our own cut-off on what a further molecule gains, and a missing molecule's site is as it was before the inhibitor came. Further bonds, cross-links and reactions of a molecule's leftover ligands are left out, and only a few sorts of loss were searched. A form that has given off a by-product is assumed not to return, though on a hydroxylated oxide it might, by taking a neighbouring OH's proton.", "the_inhibitor's_fate": {"W(110)": {"note": "These leave out a possible way of decomposing, which wasn't searched.", "r²SCAN+rVV10": ["thins or decomposes", "thins or decomposes", "thins or decomposes"], "rev-vdW-DF2": ["thins or decomposes", "thins or decomposes", "thins or decomposes"], "optB88-vdW": ["thins or decomposes", "thins or decomposes", "thins or decomposes"]}, "AlN": {"r²SCAN+rVV10": ["reacts too slowly to stay", "reacts too slowly to stay", "reacts too slowly to stay"], "rev-vdW-DF2": ["reacts too slowly to stay", "reacts too slowly to stay", "reacts too slowly to stay"], "optB88-vdW": ["reacts too slowly to stay", "reacts too slowly to stay", "reacts too slowly to stay"], "HSE06-D3(BJ)": ["reacts too slowly to stay", "reacts too slowly to stay", "reacts too slowly to stay"], "ωB97M-V": ["reacts too slowly to stay", "reacts too slowly to stay", "reacts too slowly to stay"]}}, "log10_of_the_precursor's_uptake_on_W(110)_over_that_on_AlN": {"without the inhibitor": {"r²SCAN+rVV10": [8.2, 8.2, 8.2], "rev-vdW-DF2": [11.4, 10.8, 10.4], "optB88-vdW": [7.1, 7.3, 7.4], "spread": [4.3, 3.5, 3.0]}}, "at_250_C": {"the inhibitor": "By r²SCAN+rVV10, on W(110) the inhibitor thins or decomposes, and on AlN it reacts too slowly to stay. On W(110) heat breaks up a better-held molecule of the layer in very roughly 10^-6 s (C₄H₁₂NSi* → CH₃* + C₃H₉NSi*, +0.5 eV), though its fragments may rejoin. What that leaves can differ from the calculated gap. On W(110) H₂O removes a better-held molecule of the layer in about 10^1 s (C₄H₁₂NSi* + H₂O → C₄H₁₃NOSi + H*, +0.5 eV), which may only thin it, as it's crowded. What that leaves can differ from the calculated gap.", "without the inhibitor": "By r²SCAN+rVV10, on W(110) the precursor binds by 4.0 eV and stays, and is assumed to be taken up at every collision, which is an upper limit, as any barrier on its way in is left out. On AlN the precursor is taken up by reacting (N–H* + Hf(NMe₂)₄ → N–Hf(NMe₂)₃* + HNMe₂), at about 10^-4 s⁻¹. Its calculated uptake is at least tenfold faster on W(110) by all 3 methods."}}, "run_times": {"about": "Measured hours of all the calculations that this pair draws on, most of which other records share. A card is a GPU.", "programs": ["dft", "dft", "PET-MAD-S 1.6.0", "simple-dftd3 1.7"], "r²SCAN+rVV10": {"core_hours": 1208.37}, "rev-vdW-DF2": {"core_hours": 118.58}, "optB88-vdW": {"core_hours": 123.52}, "HSE06-D3(BJ)": {"core_hours": 1.14, "card_hours": 0.06}, "ωB97M-V": {"core_hours": 3.16, "card_hours": 0.09}, "searches, and other runs": {"core_hours": 443.05, "card_hours": 0.17}}}